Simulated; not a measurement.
{"material": "ZrO2 with Ba on 9.38% of the cation sites and compensating vacancies on 4.69% of the O sites, stress-free", "wanted": "its permittivity, stiffness and piezoelectric constants", "series": ["Fluorite oxides with 3 Ba on cation sites and 3 anion vacancies, in a cell of 32 formula units, stress-free: the host changes", "ZrO2 with 3 X on cation sites and 3 anion vacancies, in a cell of 32 formula units, stress-free: the element X changes", "ZrO2 with n Ba on cation sites and n anion vacancies, in a cell of 32 formula units, stress-free: the number n changes"], "method": "Plane-wave PAW DFT in our DFT code, at 0 K, in a neutral periodic cell of 32 formula units, Zr29Ba3O61, with a smooth cutoff centred at 570 eV (510 in HSE06). Structures were searched with the learned potential PET-MAD, and relaxed on the forces of r²SCAN+rVV10. The cations are in one fixed quasi-random arrangement. Vacancies and guest anions are on the lowest sites that a search of each stress-free phase found. The search for the tetragonal phase leans against forms in which Hf and Zr lose their eighth bond, so such a form can lie lower. The cell's edges are relaxed and its angles held, but for the monoclinic one. Values in r²SCAN, PBEsol, LDA and HSE06 are each relaxed again in that functional, on its own lattice. Gaps are between the last filled and the first empty level on four k-points that include Γ, after a search for lower electronic states. Optical permittivities and Born charges are by perturbation theory, on k-points that our DFT code refines. The ions' harmonic response, the stiffness and the Berry phases are by finite differences on the k-point (¼, ¼, ¼), and in HSE06 on those four points.", "definitions": "Permittivities are relative and at fixed strain, stiffnesses are at fixed field, and piezoelectric constants are the proper ones. All are those of one domain, with no part from moving walls, hopping defects or a change of phase. Axes 1, 2 and 3 are x, y and z, which lie along or near each cell's a, b and c. In the polar phase a is the long axis, and c points along the polarisation as counted from the fluorite structure. The tetragonal phase has a cell like the fluorite's, and its fourfold axis is that of its largest shift, which is usually a. d33f is along c, with the plane across it clamped. A mean is a third of the trace. The effective polar frequency is that at which one vibration with all the Born charges' strength would give the ions' part of the permittivity. The shifts are means along axis 3, for a field or a strain along it, and linearity is tested only there. Coordinations are Hoppe's effective ones.", "known_errors": ["Mean errors of r²SCAN+rVV10 against measurements at room temperature, with marks that were set beforehand: monoclinic and polar fluorites' static permittivity, 17% on 4 values (mark 25%); bulk yttria-stabilised zirconia's static permittivity, 21% on 4 values (mark 20%) and 44% on 1 change with doping, which misses; doped tetragonal and cubic films' static permittivity, 41% on 6 values (mark 25%), which misses; yttria-stabilised zirconia's optical permittivity, 9% on 1 value (mark 10%).", "For HfO2 and its alloys alone, the sizes were off by these amounts: static permittivity −31 to +145% (8 values).", "For ZrO2 and its alloys alone, the sizes were off by these amounts: static permittivity −11 to +27% (6 values); optical permittivity +9% (1 value).", "Laboratories differ by up to about half on these permittivities. Stiffnesses, piezoelectric constants, strained films and uncompensated vacancies weren't checked against measurements.", "Against denser k-meshes, in one or two doped cells, the semilocal permittivities, stiffnesses and e33 moved by 0.2% at most, and the shears' e by under 2%, but the one k-point splits tetragonal HfO2's two equal principal values by up to 6%.", "In 16 polar cells VASP, along our DFT code's patterns of shifts, differed on average by 2.9% in the ions' part of ε33, 3.7% in e33 and 0.6% in C33.", "In 3 doped hafnias, the standard deviation between two or three quasi-random arrangements was 0 to 2% in the monoclinic phase's mean static permittivity, 1 to 5% in the polar one's, 18 to 39% in the tetragonal one's and 7 to 43% in e33.", "In 5 doped zirconias, the standard deviation between two or three quasi-random arrangements was 0 to 1% in the monoclinic phase's mean static permittivity, 1 to 10% in the polar one's, 2 to 7% in the tetragonal one's and 3 to 32% in e33."], "doubts": ["Some of these results are doubtful; see the notes after them."], "phases": {"polar orthorhombic (Pca2₁)": {"mean_static_permittivity": {"r²SCAN+rVV10": 28.2, "r²SCAN": 29.1, "PBEsol": 29.6, "LDA": 28.7, "HSE06": 28.0}, "static_permittivity_11_22_33": {"r²SCAN+rVV10": [25.3, 27.3, 32.1], "r²SCAN": [26.1, 28.7, 32.5], "PBEsol": [26.7, 29.1, 33.0], "LDA": [25.2, 27.1, 33.8], "HSE06": [25.6, 28.0, 30.5]}, "mean_optical_permittivity": {"r²SCAN+rVV10": 4.91, "r²SCAN": 4.87, "PBEsol": 5.34, "LDA": 5.35, "HSE06": 4.54}, "e33_C_per_m2": {"r²SCAN+rVV10": -1.03, "r²SCAN": -1.04, "PBEsol": -0.96, "LDA": -0.99, "HSE06": -1.01}, "e31_C_per_m2": {"r²SCAN+rVV10": -0.04, "r²SCAN": -0.28, "PBEsol": -0.02, "LDA": 0.63, "HSE06": -0.44}, "e32_C_per_m2": {"r²SCAN+rVV10": -1.18, "r²SCAN": -1.17, "PBEsol": -1.07, "LDA": -1.05, "HSE06": -1.1}, "e15_C_per_m2": {"r²SCAN+rVV10": 0.24, "r²SCAN": 0.19, "PBEsol": 0.27, "LDA": 0.39, "HSE06": 0.15}, "e24_C_per_m2": {"r²SCAN+rVV10": 0.43, "r²SCAN": 0.44, "PBEsol": 0.45, "LDA": 0.38, "HSE06": 0.38}, "d33_pm_per_V": {"r²SCAN+rVV10": -2.3, "r²SCAN": -2.1, "PBEsol": -2.2, "LDA": -3.0, "HSE06": -2.0}, "d31_pm_per_V": {"r²SCAN+rVV10": 3.3, "r²SCAN": 1.9, "PBEsol": 3.5, "LDA": 8.1, "HSE06": 0.7}, "d32_pm_per_V": {"r²SCAN+rVV10": -4.4, "r²SCAN": -3.9, "PBEsol": -4.1, "LDA": -5.3, "HSE06": -3.1}, "d15_pm_per_V": {"r²SCAN+rVV10": 7.0, "r²SCAN": 6.5, "PBEsol": 8.6, "LDA": 12.0, "HSE06": 5.4}, "d24_pm_per_V": {"r²SCAN+rVV10": 7.0, "r²SCAN": 7.2, "PBEsol": 7.7, "LDA": 5.8, "HSE06": 5.9}, "d33f_pm_per_V": {"r²SCAN+rVV10": -2.7, "r²SCAN": -2.83, "PBEsol": -2.54, "LDA": -2.16, "HSE06": -2.72}, "C11_C22_C33_GPa": {"r²SCAN+rVV10": [278, 307, 328], "r²SCAN": [261, 303, 321], "PBEsol": [267, 300, 315], "LDA": [284, 313, 333], "HSE06": [255, 312, 326]}, "C23_C13_C12_GPa": {"r²SCAN+rVV10": [112, 101, 112], "r²SCAN": [109, 92, 104], "PBEsol": [109, 97, 109], "LDA": [114, 111, 117], "HSE06": [108, 84, 98]}, "C44_C55_C66_GPa": {"r²SCAN+rVV10": [71, 50, 59], "r²SCAN": [68, 47, 55], "PBEsol": [67, 46, 55], "LDA": [71, 43, 59], "HSE06": [70, 48, 55]}, "Hill_bulk_and_shear_moduli_GPa": {"r²SCAN+rVV10": [171, 70], "r²SCAN": [163, 68], "PBEsol": [165, 67], "LDA": [175, 68], "HSE06": [160, 69]}, "gap_eV": {"r²SCAN+rVV10": 4.08, "r²SCAN": 4.11, "PBEsol": 3.61, "LDA": 3.61, "HSE06": 5.28}, "lattice_constants_A": {"r²SCAN+rVV10": [5.293, 5.123, 5.183], "r²SCAN": [5.314, 5.138, 5.198], "PBEsol": [5.275, 5.114, 5.17], "LDA": [5.22, 5.076, 5.13], "HSE06": [5.297, 5.126, 5.182]}, "what_explains_them_in_r²SCAN+rVV10": {"volume_per_cation_site_A3": 35.13, "density_g_per_cm3": 5.957, "by_element": {"Ba": {"coordination": 7.0, "bond_A": 2.586, "bader_charge_e": 1.54, "mean_born_charge_e": 2.88, "shift_against_O_pm_per_MV_per_cm": 1.21, "shift_against_O_pm_per_percent_of_strain": -1.64}, "Zr": {"coordination": 6.3, "bond_A": 2.138, "bader_charge_e": 2.67, "mean_born_charge_e": 5.31, "shift_against_O_pm_per_MV_per_cm": 1.21, "shift_against_O_pm_per_percent_of_strain": -0.71}, "O": {"coordination": 3.2, "bond_A": 2.143, "bader_charge_e": -1.35, "mean_born_charge_e": -2.66}}, "largest_shear_stress_that_the_held_shape_leaves_GPa": 0.8, "anions'_mean_polar_shift_A": 0.196, "vacancies'_and_guest_anions'_sites": [{"what": "anion vacancy", "bonded_sites": ["Ba", "Zr", "Zr"], "nearest_dopant_A": 2.2, "nearest_vacancy_A": 3.0}, {"what": "anion vacancy", "bonded_sites": ["Ba", "Zr", "Zr"], "nearest_dopant_A": 2.1, "nearest_vacancy_A": 3.0}, {"what": "anion vacancy", "bonded_sites": ["Ba", "Zr", "Zr"], "nearest_dopant_A": 2.1, "nearest_vacancy_A": 7.0}], "effective_polar_frequency_per_cm": 270, "ions'_part_of_the_permittivity_33": {"linear": 27.2, "between fields of ±1 MV/cm": 27.4}, "with_the_ions_clamped": {"e33_C_per_m2": 0.36, "C33_GPa": 397}, "ions'_part_of_e33_C_per_m2": {"linear": -1.39, "between strains of ±0.5%": -1.4}}}, "tetragonal (P4₂/nmc)": {"mean_static_permittivity": {"r²SCAN+rVV10": 30.1, "r²SCAN": 31.8, "HSE06": 30.3}, "static_permittivity's_principal_values": {"r²SCAN+rVV10": [25.8, 30.1, 34.4], "r²SCAN": [26.8, 32.0, 36.6], "HSE06": [26.0, 31.0, 34.0]}, "mean_optical_permittivity": {"r²SCAN+rVV10": 4.95, "r²SCAN": 4.93, "HSE06": 4.59}, "Hill_bulk_and_shear_moduli_GPa": {"r²SCAN+rVV10": [203, 74]}, "gap_eV": {"r²SCAN+rVV10": 4.09, "r²SCAN": 4.12, "HSE06": 5.28}, "lattice_constants_A": {"r²SCAN+rVV10": [5.21, 5.177, 5.154], "r²SCAN": [5.226, 5.191, 5.164], "HSE06": [5.207, 5.175, 5.147]}, "share_of_Hf_and_Zr_with_eight_bonds_of_those_that_vacancies_allow": {"r²SCAN+rVV10": 0.33, "r²SCAN": 0.33, "HSE06": 0.28}, "no_value": {"PBEsol": "It distorted past our own limits for counting it as that phase. It ended 0.41 Å rms from the pure tetragonal phase, with 9 atoms over 0.7 Å from its sites, and 30% of the way to the polar phase.", "LDA": "It distorted past our own limits for counting it as that phase. It ended 0.41 Å rms from the pure tetragonal phase, with 9 atoms over 0.7 Å from its sites, and 30% of the way to the polar phase."}, "what_explains_them_in_r²SCAN+rVV10": {"volume_per_cation_site_A3": 34.75, "density_g_per_cm3": 6.023, "by_element": {"Ba": {"coordination": 7.3, "bond_A": 2.608, "bader_charge_e": 1.54, "mean_born_charge_e": 2.86, "shift_against_O_pm_per_MV_per_cm": 1.11}, "Zr": {"coordination": 6.6, "bond_A": 2.15, "bader_charge_e": 2.68, "mean_born_charge_e": 5.36, "shift_against_O_pm_per_MV_per_cm": 1.17}, "O": {"coordination": 3.3, "bond_A": 2.157, "bader_charge_e": -1.35, "mean_born_charge_e": -2.69}}, "largest_shear_stress_that_the_held_shape_leaves_GPa": 1.6, "anions'_mean_tetragonal_shift_along_a_b_c_A": [0.15, 0.15, 0.0], "vacancies'_and_guest_anions'_sites": [{"what": "anion vacancy", "bonded_sites": ["Ba", "Zr", "Zr", "Zr"], "nearest_dopant_A": 2.1, "nearest_vacancy_A": 3.3}, {"what": "anion vacancy", "bonded_sites": ["Ba", "Zr", "Zr", "Zr"], "nearest_dopant_A": 2.1, "nearest_vacancy_A": 3.3}, {"what": "anion vacancy", "bonded_sites": ["Ba", "Ba", "Zr", "Zr"], "nearest_dopant_A": 2.1, "nearest_vacancy_A": 3.3}], "effective_polar_frequency_per_cm": 262, "ions'_part_of_the_permittivity_33": {"linear": 28.4, "between fields of ±1 MV/cm": 28.8}}}, "monoclinic (P2₁/c)": {"mean_static_permittivity": {"r²SCAN+rVV10": 20.5, "r²SCAN": 21.2, "PBEsol": 21.5, "LDA": 20.0, "HSE06": 20.7}, "static_permittivity's_principal_values": {"r²SCAN+rVV10": [17.2, 22.0, 22.5], "r²SCAN": [17.8, 22.8, 23.1], "PBEsol": [18.0, 23.0, 23.6], "LDA": [16.8, 21.2, 21.9], "HSE06": [17.7, 22.0, 22.3]}, "mean_optical_permittivity": {"r²SCAN+rVV10": 4.78, "r²SCAN": 4.74, "PBEsol": 5.18, "LDA": 5.19, "HSE06": 4.4}, "Hill_bulk_and_shear_moduli_GPa": {"r²SCAN+rVV10": [148, 76]}, "gap_eV": {"r²SCAN+rVV10": 4.02, "r²SCAN": 4.04, "PBEsol": 3.52, "LDA": 3.5, "HSE06": 5.15}, "lattice_constants_A": {"r²SCAN+rVV10": [5.339, 5.152, 5.301], "r²SCAN": [5.371, 5.181, 5.303], "PBEsol": [5.337, 5.155, 5.282], "LDA": [5.281, 5.109, 5.248], "HSE06": [5.365, 5.181, 5.278]}, "what_explains_them_in_r²SCAN+rVV10": {"angles_deg": [90.0, 90.0, 97.8], "volume_per_cation_site_A3": 36.12, "density_g_per_cm3": 5.795, "by_element": {"Ba": {"coordination": 6.5, "bond_A": 2.587, "bader_charge_e": 1.55, "mean_born_charge_e": 2.85, "shift_against_O_pm_per_MV_per_cm": 0.77}, "Zr": {"coordination": 6.3, "bond_A": 2.133, "bader_charge_e": 2.66, "mean_born_charge_e": 5.24, "shift_against_O_pm_per_MV_per_cm": 0.66}, "O": {"coordination": 3.1, "bond_A": 2.136, "bader_charge_e": -1.34, "mean_born_charge_e": -2.63}}, "largest_shear_stress_that_the_held_shape_leaves_GPa": 0.8, "vacancies'_and_guest_anions'_sites": [{"what": "anion vacancy", "bonded_sites": ["Ba", "Zr", "Zr"], "nearest_dopant_A": 2.1, "nearest_vacancy_A": 7.5}, {"what": "anion vacancy", "bonded_sites": ["Zr", "Zr", "Zr"], "nearest_dopant_A": 4.6, "nearest_vacancy_A": 5.5}, {"what": "anion vacancy", "bonded_sites": ["Ba", "Zr", "Zr"], "nearest_dopant_A": 2.1, "nearest_vacancy_A": 5.5}], "effective_polar_frequency_per_cm": 324, "ions'_part_of_the_permittivity_33": {"linear": 17.2, "between fields of ±1 MV/cm": 17.2}}}}, "changes": {"from": "ZrO2, stress-free", "the polar phase's mean static permittivity": {"r²SCAN+rVV10": 3.2, "r²SCAN": 3.3, "PBEsol": 3.2, "LDA": 4.2, "HSE06": 3.2, "methods_agree_on_the_sign": "yes"}, "the polar phase's e33, in C/m²": {"r²SCAN+rVV10": 0.63, "r²SCAN": 0.44, "PBEsol": 0.6, "LDA": 0.79, "HSE06": 0.4, "methods_agree_on_the_sign": "yes"}, "the polar phase's d33 with its plane clamped, in pm/V": {"r²SCAN+rVV10": 1.73, "r²SCAN": 1.07, "PBEsol": 1.75, "LDA": 2.6, "HSE06": 0.84, "methods_agree_on_the_sign": "yes"}, "the tetragonal phase's mean static permittivity": {"r²SCAN+rVV10": -18.6, "r²SCAN": -25.0, "HSE06": -22.0, "methods_agree_on_the_sign": "yes"}, "the monoclinic phase's mean static permittivity": {"r²SCAN+rVV10": 0.7, "r²SCAN": 1.1, "PBEsol": 0.9, "LDA": 0.5, "HSE06": 1.5, "methods_agree_on_the_sign": "yes"}}, "r²SCAN+rVV10_structure_of_the_polar_phase": {"cell_A": [[10.585, 0.0, 0.0], [0.0, 10.246, 0.0], [0.0, 0.0, 10.366]], "fractional_positions": {"Ba": "0.0088 0.0293 0.0103; 0.7456 0.5169 0.7734; 0.4877 0.5109 0.4878", "Zr": "0.9803 0.9931 0.5053; 0.0184 0.7619 0.7697; 0.0150 0.7418 0.2652; 0.9827 0.4689 0.0152; 0.0088 0.4935 0.5003; 0.0085 0.2681 0.7411; 0.0056 0.2560 0.2757; 0.7658 0.9804 0.7454; 0.7604 0.9901 0.2525; 0.7677 0.7545 0.0147; 0.7266 0.7752 0.4883; 0.7623 0.4798 0.2641; 0.7222 0.2504 0.0077; 0.7232 0.2437 0.4968; 0.5161 0.9848 0.9736; 0.4781 0.9923 0.4903; 0.4993 0.7567 0.7298; 0.5167 0.7528 0.2293; 0.4849 0.4871 0.0065; 0.5065 0.2573 0.7419; 0.5029 0.2519 0.2497; 0.2628 0.9965 0.7514; 0.2593 0.9820 0.2500; 0.2569 0.7628 0.9908; 0.2259 0.7647 0.5107; 0.2641 0.4946 0.7541; 0.2486 0.4920 0.2305; 0.2494 0.2546 0.9822; 0.2388 0.2553 0.4957", "O": "0.8677 0.8636 0.8763; 0.8735 0.8365 0.6274; 0.8633 0.8618 0.3783; 0.8909 0.8350 0.1391; 0.9354 0.6229 0.8861; 0.9029 0.6040 0.3705; 0.8202 0.5792 0.0959; 0.8750 0.3277 0.8992; 0.9034 0.3970 0.6337; 0.8692 0.3525 0.3927; 0.8773 0.3473 0.1472; 0.9176 0.0976 0.7764; 0.8066 0.0751 0.5585; 0.9257 0.0862 0.3217; 0.7994 0.0982 0.0943; 0.6271 0.8414 0.8622; 0.6212 0.9005 0.6126; 0.6080 0.8830 0.3659; 0.6494 0.8855 0.1151; 0.6330 0.6584 0.6166; 0.6611 0.6442 0.3370; 0.5834 0.6515 0.0636; 0.5988 0.3612 0.8888; 0.6445 0.3557 0.6323; 0.6266 0.3676 0.3634; 0.6279 0.3868 0.1282; 0.6583 0.1077 0.8570; 0.5560 0.1456 0.5775; 0.6600 0.1346 0.3345; 0.5456 0.1445 0.0836; 0.3793 0.8623 0.8662; 0.3788 0.8717 0.6214; 0.3579 0.8426 0.3739; 0.4015 0.8689 0.1118; 0.4637 0.5904 0.8277; 0.3259 0.6341 0.6196; 0.4087 0.5954 0.2645; 0.3067 0.5793 0.0458; 0.3649 0.3671 0.8703; 0.3744 0.3446 0.6302; 0.3517 0.3456 0.3568; 0.3766 0.3510 0.1170; 0.4106 0.1053 0.8412; 0.3081 0.0904 0.5729; 0.4163 0.0856 0.3215; 0.2581 0.0840 0.0762; 0.1382 0.8865 0.8726; 0.1235 0.9004 0.6282; 0.1068 0.8834 0.3792; 0.1530 0.8368 0.1403; 0.1821 0.6552 0.8370; 0.0589 0.6530 0.6045; 0.1697 0.6304 0.3734; 0.0767 0.5808 0.1499; 0.1159 0.3975 0.8733; 0.1484 0.3955 0.6207; 0.1149 0.3879 0.3700; 0.1182 0.3250 0.1141; 0.1646 0.1559 0.8233; 0.0556 0.1720 0.5570; 0.1679 0.1403 0.3245"}}, "notes_on_the_results": {"doubts": ["In every method the polar cell lies 30 to 34% of the way from the pure phase to the tetragonal phase, so its piezoelectric constants can be far from an undistorted one's.", "In every method the tetragonal cell has distorted with the cell's own period, and only 28 to 33% of the Hf and Zr that could have eight bonds keep them. That can halve its permittivity."]}, "run_times": ["one phase's search with PET-MAD, and its r²SCAN+rVV10 relaxations in our DFT code, 3 runs (93 atoms): 2,501 to 3,178 s each on 4 vCPUs (AMD EPYC).", "one phase's search with PET-MAD, and its r²SCAN+rVV10 relaxations in our DFT code, 3 runs (93 atoms): 4,151 to 5,566 s each on 8 vCPUs (AMD EPYC, Intel Xeon).", "r²SCAN+rVV10 relaxations and responses to fields and strains, for 3 phases, in our DFT code (93 atoms): 2,659 s on 16 vCPUs (AMD EPYC).", "the phases relaxed again in r²SCAN, in our DFT code, with steps from PET-MAD (93 atoms): 134 s on 8 vCPUs (AMD EPYC).", "r²SCAN relaxations and responses to fields and strains, for 3 phases, in our DFT code (93 atoms): 1,386 s on 16 vCPUs (AMD EPYC).", "the phases relaxed again in PBEsol, in our DFT code, with steps from PET-MAD (93 atoms): 117 s on 8 vCPUs (AMD EPYC).", "PBEsol relaxations and responses to fields and strains, for 2 phases, in our DFT code (93 atoms): 771 s on 16 vCPUs (AMD EPYC).", "the phases relaxed again in LDA, in our DFT code, with steps from PET-MAD (93 atoms): 186 s on 8 vCPUs (AMD EPYC).", "LDA relaxations and responses to fields and strains, for 2 phases, in our DFT code (93 atoms): 767 s on 16 vCPUs (AMD EPYC).", "HSE06 relaxations and responses to fields and strains, for 3 phases, in our DFT code (93 atoms): 346 s on one H200."]}